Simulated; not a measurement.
{"formula": "Ba5Co5O14", "space_group": "C2", "property": "surface energy and band edges", "of": {"face": "(1 0 0)", "termination": "Ba2CoO2, with O at 0.18 Å beneath it as cut"}, "method": {"name": "r²SCAN+U (U = 2.3 eV on Co) on a slab", "program": "dft", "known_error": "Magnets with a gap are untested, and on ten faces of other crystals ionisation energies were on average 0.8 eV too low in r²SCAN and 0.4 eV off in HSE06, and up to 1.7 and 1.1 too low. No slab in those tests had a U."}, "notes": ["The slab was started in the crystal's magnetic order, and no other was tried at the face.", "The band edges are the crystal's own, and leave out the face's states in the gap.", "The moments are sizes, for each element's outermost atoms, however deep those lie. Each is within a sphere whose radius is about 0.4 of its atom's shortest bond, so a change in that bond at the face changes the value by that alone.", "The cut breaks 23.8 Ba–O (2.70 to 3.27 Å) and 3.0 Co–O (1.80 Å) bonds per nm², for the two new faces together.", "The slab is bare and stoichiometric. A learned potential (PET-OMat) chose its cut and starting positions, from which r²SCAN+U relaxed it, with its middle held. A reconstruction may have been missed.", "The remaining notes are on the crystal's structure and ground state.", "In our tests on oxides, the gap in r²SCAN with a U missed measured ones by 0.5 eV on average, and was about as often too wide as too narrow.", "r²SCAN+U can choose the wrong magnetic order, or give one to a crystal that really has none.", "With a U, an order of the d orbitals can distort a crystal far more than it really does."], "caution": "Some of these results are doubtful; see the notes after them.", "values": {"surface_energy_J_per_m2": 0.79, "ionisation_energy_eV": 4.45, "electron_affinity_eV": 3.23, "gap_at_face_eV": 0.93, "filled_surface_states_above_valence_top_eV": 0.29, "tensile_surface_stress_averaged_over_directions_N_per_m": 0.9, "outer_atoms_move_out_from_slab_middle_A": {"O": -0.14, "Co": -0.34, "Ba": {"least": -0.18, "greatest": -0.01}}, "moment_within_spheres_of_topmost_atoms_μB": {"Co": 2.6, "O": 0.27}, "their_moment_within_spheres_in_the_crystal_μB": {"Co": 2.89, "O": 0.4}}, "structure": {"cell": {"a": 9.828, "b": 5.663, "c": 11.868, "beta": 90.02}, "sites": [["Ba", "2a", 0, 0, 0], ["Ba", "4c", 0.1661, 0.4843, 0.7713], ["Ba", "4c", 0.1678, 0.4814, 0.4195], ["Co", "2b", 0, 0.9814, 0.5], ["Co", "4c", 0.0025, 0.9827, 0.2916], ["Co", "4c", 0.1672, 0.4839, 0.1388], ["O", "4c", 0.0712, 0.2004, 0.6009], ["O", "4c", 0.0707, 0.763, 0.6019], ["O", "4c", 0.0798, 0.2315, 0.1981], ["O", "4c", 0.08, 0.7446, 0.191], ["O", "4c", 0.1485, 0.981, 0.3967], ["O", "4c", 0.1643, 0.9862, 0.8011], ["O", "4c", 0.168, 0.4636, 0.9928]], "relaxed_in": "r²SCAN+U (U = 2.3 eV on Co)", "starting_structure": "a calculated one from the Materials Project", "slab": {"atoms": 120, "thickness_A": 24.6, "surface_cell": {"a": 5.66, "b": 11.87, "gamma": 90.0}}}, "ground_state": {"method": "r²SCAN+U", "program": "dft", "energy_above_hull_meV_per_atom": 2, "magnetic_order": "ferrimagnetic", "kind_of_order_is_decided_in_this_method": false}, "notes_on_the_results": {"notes": ["A calculation of the band edges in HSE06 failed.", "In the slab's middle, the orbitals that have a U started from the crystal's own filling. Near its faces they went on from a thinner slab's, which had started from that too. The free atoms were slightly shaken. Some or all of the outer Co ions ended in another filling than the crystal's. The outer ions' other fillings weren't searched, and one may lie lower.", "The remaining notes are on the crystal's structure and ground state.", "The crystal's relaxation began in space group P-3m1 with 24 atoms in the primitive cell, and didn't keep that symmetry.", "The magnetic order is undecided, since the lowest states are too close to rank with confidence."]}, "run_times": {"this_property": ["The learned potential PET-OMat, first guess at the structure, which DFT may not use (24 atoms): 17 s on 4 vCPUs (AMD EPYC).", "The learned potential PET-OMat, screening and relaxations of candidate slabs, 3 runs (at most 96 atoms): from 1.8 min (1 face) to 4.5 min (15 faces) on 16 vCPUs, summing to 8.9 min.", "r²SCAN+U relaxation in a fixed cell, 6 runs (spin-polarised): from 58 s (24 atoms, 40 k-points, 6 steps) to 13 min (120 atoms, 8 k-points, cell with vacuum, 7 steps) on 16 vCPUs (AMD EPYC), summing to 30 min.", "r²SCAN+U single point, 9 runs (spin-polarised): from 24 s (24 atoms, 40 k-points) to 10 min (120 atoms, 15 k-points, cell with vacuum) on 16 vCPUs (AMD EPYC), summing to 26 min.", "r²SCAN+U single point with band energies (120 atoms, 15 k-points, bands at 22 k-points, spin-polarised, cell with vacuum): 17 min on 16 vCPUs (AMD EPYC).", "r²SCAN+U single point with band energies (24 atoms, 30 k-points, bands at 1 k-point, spin-polarised): 43 s on 4 vCPUs (AMD EPYC).", "HSE06 single point with band energies (24 atoms, 30 k-points, bands at 1 k-point, spin-polarised): 2.1 min on 16 vCPUs (AMD EPYC).", "HSE06 single point, with its SCF unconverged, 2 runs (72 atoms, 6 k-points, spin-polarised, cell with vacuum): 12 to 18 min each on 32 vCPUs (AMD EPYC).", "r²SCAN+U single point, with its SCF unconverged, 2 runs (120 atoms, 8 k-points, spin-polarised, cell with vacuum): 47 to 72 min each on 32 vCPUs (AMD EPYC).", "r²SCAN+U single point, out of memory (120 atoms, 8 k-points, spin-polarised, cell with vacuum): 14 s on 32 vCPUs (AMD EPYC).", "Together these used 102 vCPU-hours.", "These runs were for 3 cuts of its faces together."]}}